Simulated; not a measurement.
{"formula": "Y4MgV3O12", "space_group": "P-1", "property": "Bader charges", "method": {"name": "r²SCAN+U (U = 1 eV on V), with Bader's analysis of the density", "program": "our DFT code", "known_error": "In our tests on over 100 crystals, our DFT code's and VASP's mean charges of an element differed by 0.01 e in the median, and by about 0.3 e at most, in perchlorates, where our DFT code's match a calculation with all the electrons."}, "notes": ["Sites are numbered by element in the order of the structure's list, and are given only where an element's atoms differ by 0.05 e or more.", "A Bader charge is not an oxidation state: in a salt it's usually smaller, and in an alloy it also counts how the atoms share the space.", "Our own script averages the atoms' charges, and gives any maximum of the density on a bond between two like atoms of a non-metal or metalloid to those atoms.", "The remaining notes are on the crystal's structure and ground state.", "In our tests on oxides, the gap in r²SCAN with a U missed measured ones by 0.5 eV on average, and was about as often too wide as too narrow.", "r²SCAN+U can choose the wrong magnetic order, or give one to a crystal that really has none."], "values": {"mean_charges_e": {"Y": 2.23, "Mg": 1.75, "V": 2.02, "O": -1.39}, "charges_of_unlike_sites_e": {"V1": 1.92, "V2": 2.19, "V3": 1.93, "O1": -1.44, "O2": -1.38, "O3": -1.37, "O4": -1.39, "O5": -1.43, "O6": -1.35}, "mean_basin_volumes_Å3": {"Y": 12.1, "Mg": 4.4, "V": 7.4, "O": 12.4}}, "structure": {"cell": {"a": 5.261, "b": 5.584, "c": 7.62, "alpha": 90.12, "beta": 89.83, "gamma": 91.22}, "sites": [["Y", "2i", 0.0254, 0.5736, 0.7508], ["Y", "2i", 0.4916, 0.0635, 0.7498], ["Mg", "1a", 0, 0, 0], ["V", "1b", 0, 0, 0.5], ["V", "1e", 0.5, 0.5, 0], ["V", "1h", 0.5, 0.5, 0.5], ["O", "2i", 0.1065, 0.0422, 0.2535], ["O", "2i", 0.1916, 0.3038, 0.558], ["O", "2i", 0.2088, 0.3161, 0.9464], ["O", "2i", 0.3145, 0.7988, 0.556], ["O", "2i", 0.3158, 0.7968, 0.943], ["O", "2i", 0.3841, 0.5414, 0.2451]], "relaxed_in": "r²SCAN+U (U = 1 eV on V)", "starting_structure": "a guess, made by putting other elements into another crystal's structure, and relaxing or resizing it with learned potentials"}, "ground_state": {"method": "r²SCAN+U", "program": "our DFT code", "energy_above_hull_meV_per_atom": 1, "magnetic_order": "antiferromagnetic"}, "run_times": {"this_property": ["Our DFT code, r²SCAN+U single point with Bader charges (40 atoms, 90 k-points, spin-polarised): 2.1 min on 16 vCPUs (AMD EPYC)."]}}